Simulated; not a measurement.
{"formula": "Co3Si4", "space_group": "C2/m", "property": "surface energy and work function", "of": {"face": "(1 0 0)", "terminations": ["Si, with Co at 0.36 Å beneath it as cut", "Si, with Co at 0.69 Å beneath it as cut"]}, "method": {"name": "r²SCAN on a slab", "program": "dft", "known_error": "In our r²SCAN tests on four faces of Fe and Ni, work functions were 0.25 to 1.0 eV too low, and Fe's mean surface energy matched measurement; other magnets' are untested."}, "notes": ["The slab was started in the crystal's magnetic order, and no other was tried at the face.", "The surface stress is rough: in our test on one face of a metal, it went from 0.8 to 1.9 N/m with the mesh and the thickness.", "The moments are sizes, for each element's outermost atoms, however deep those lie. Each is within a sphere whose radius is about 0.4 of its atom's shortest bond, so a change in that bond at the face changes the value by that alone.", "The cut breaks 24.3 Co–Si (2.27 to 2.54 Å) and 6.1 Co–Co (2.45 Å) bonds per nm², for the two new faces together.", "The slab's two sides differ, so its energy and stress are their means, and any pair of numbers is in the order of the terminations.", "The slab is bare and stoichiometric. A learned potential (PET-OMat) chose its cut and starting positions, from which r²SCAN relaxed it, with its middle held. A reconstruction may have been missed, and no other thickness was tried.", "The remaining notes are on the crystal's structure and ground state.", "r²SCAN puts the magnetic metals Cr, Fe and Co too low in energy beside many of their compounds, so one that has been made can seem unstable, most of all where that element is among its competing phases."], "caution": "Some of these results are doubtful; see the notes after them.", "values": {"mean_surface_energy_J_per_m2": 1.68, "work_function_eV": [4.66, 4.71], "mean_tensile_surface_stress_averaged_over_directions_N_per_m": -0.2, "outer_atoms_move_out_from_slab_middle_A": [{"Si": -0.18}, {"Si": -0.32}], "moment_within_spheres_of_topmost_atoms_μB": [{"Co": 1.04}, {"Co": 0.05}], "their_moment_within_spheres_in_the_crystal_μB": [{"Co": 0.65}, {"Co": 0.24}]}, "structure": {"cell": {"a": 10.835, "b": 3.564, "c": 4.62, "beta": 103.82}, "sites": [["Co", "2a", 0, 0, 0], ["Co", "4i", 0.2136, 0, 0.3327], ["Si", "4i", 0.1795, 0, 0.8272], ["Si", "4i", 0.4346, 0, 0.6771]], "relaxed_in": "r²SCAN", "starting_structure": "a guess, made by putting other elements into a known structure and scaling its cell", "slab": {"atoms": 28, "thickness_A": 10.5, "surface_cell": {"a": 3.56, "b": 9.24, "gamma": 90.0}}}, "ground_state": {"method": "r²SCAN", "program": "dft", "energy_above_hull_meV_per_atom": 235, "magnetic_order": "antiferromagnetic"}, "notes_on_the_results": {"notes": ["Another cut of this face, which the learned potential puts about as low or lower, wasn't calculated to the end or failed a check.", "The remaining notes are on the crystal's structure and ground state.", "Another structure of this formula, one built by analogy with a form of Rh₃Si₄, in space group Pnma, lies 159 meV per atom below the crystal.", "DFT often gives a metal weak moments that the real one lacks, so this one's may not be real."]}, "run_times": {"this_property": ["The learned potential PET-OMat, first guess at the structure, which DFT may not use (14 atoms): 9 s on 4 vCPUs (AMD EPYC).", "The learned potential PET-OMat, screening and relaxations of candidate slabs, 4 runs (at most 96 atoms): from 52 s (1 face) to 5.5 min (15 faces) on 16 vCPUs (AMD EPYC), summing to 12 min.", "r²SCAN relaxation in a fixed cell, 5 runs (spin-polarised, cell with vacuum): from 65 s (28 atoms, 44 k-points, 6 steps) to 3.9 min (84 atoms, 16 k-points, 9 steps) on 16 vCPUs (AMD EPYC), summing to 15 min.", "r²SCAN single point, 8 runs: from 62 s (14 atoms, 1,296 k-points, spin-polarised) to 3.2 min (28 atoms, 144 k-points, spin-polarised, cell with vacuum) on 16 vCPUs (AMD EPYC), summing to 15 min.", "Together these used 11 vCPU-hours.", "These runs were for 4 cuts of its faces together."]}}